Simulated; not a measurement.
{"formula": "Ba4CaCu3O9", "space_group": "Pm-3n", "property": "lattice thermal conductivity", "of": {"temperature_K": 300}, "method": {"name": "the phonons' Boltzmann equation with three-phonon, four-phonon and isotope scattering but none by electrons, and wave-like tunnelling between branches, on forces from r²SCAN", "program": "The DFT code, phono3py 4.13 and FourPhonon 1.3, with our own scripts for the force constants", "known_error": "In our test on six metals, against the lattice's part in published calculations that have the electrons' scattering, three came within 15% and three were about 2 to 4 times too high, and four carbides and nitrides that we checked for their high values were 4 to 9 times too high."}, "notes": ["The crystal is taken as perfectly ordered, and any mixing of its elements on one kind of site, as in a solid solution, would usually lower the conductivity, and greatly if their masses differ widely.", "The conductivity is a mean over directions, for the perfect lattice as it is at 0 K, whether or not that survives to this temperature.", "The force constants were fitted to the forces in 26 randomly displaced supercells, without the long-range forces of Born charges, which need a gap.", "In r²SCAN the crystal has no gap, or one of under 0.1 eV. Heat that electrons carry, which is most of a good metal's, is left out, and so is their scattering of phonons. In our test, InAs, InSb and black phosphorus, whose calculated gaps are under 0.1 eV, came within 13% of their measured conductivities. Cu, TiC and θ-TaN came within 15% of the lattice's part in published calculations that have that scattering, but W was 4 times as high. Al was about 2 to 3.5 times as high as published even without it. TiN, HfN, TaC and NbC, which were checked for their high values, were 4 to 9 times as high as published lattice parts.", "The strongest bonds set the cubic forces' share, which says little of a loosely held atom.", "The carriers' medians are weighted by the heat that each mode carries, and that of the free path needn't be the product of the other two. These medians follow whichever modes still carry the heat, so more scattering can raise them.", "Branches are counted from the lowest at each wavevector.", "The phonons' mesh has 125 wavevectors, and a listed mode's share of the heat is that of all its equivalent wavevectors together. The modes nearest Γ also stand for the longer waves that the mesh misses, so their shares, and those of the lowest frequencies, depend on the mesh.", "Tunnelling between branches is in the conductivity, and is left out of the shares of the heat and of the medians.", "An element's sites are numbered in the order in which the structure lists them.", "The heat capacity and the diffusivity too are the vibrations' alone.", "The supercells' electrons are smeared by 0.2 eV, which weakens any anomaly that comes from the Fermi surface.", "Wavevectors q are in the reciprocal axes of the conventional cell."], "caution": "Some of these results are doubtful; see the notes after them.", "values": {"conductivity_W_per_m_K": 1.9, "isotopically_pure_conductivity_W_per_m_K": 1.9, "conductivity_in_100_nm_grains_W_per_m_K": 1.7, "frequency_below_which_heat_is_carried_in_100_nm_grains_cm-1": {"50%": 67, "90%": 282}, "percent_of_heat_by_the_lowest_three_branches_in_100_nm_grains": 55, "lattice_thermal_diffusivity_mm2_per_s": 0.82, "isochoric_heat_capacity_MJ_per_m3_K": 2.32, "heat_carriers": {"median_free_path_nm": 8.1, "median_speed_km_per_s": 2.5, "median_lifetime_ps": 3.4, "percent_of_heat_capacity_that_carries_half_the_heat": 1.5}, "frequency_below_which_heat_is_carried_cm-1": {"50%": 59, "90%": 282}, "percent_of_heat_by_frequency_cm-1": {"0 to 50": 34, "50 to 100": 36, "100 to 150": 7, "150 to 200": 4, "200 to 250": 5, "250 to 300": 7, "300 to 350": 3, "over 350": 3}, "percent_of_heat_by_branch": {"1": 21, "2": 18, "3": 20, "4": 3, "5": 0, "6": 0, "7 to 102": 37}, "modes_that_carry_the_most_heat": [{"branch": 3, "at": "q = (1/5, 1/5, 0)", "equivalent_wavevectors": 12, "frequency_cm-1": 59, "speed_km_per_s": 4.3, "lifetime_ps": 5.0, "percent_of_heat": 7.8}, {"branch": 3, "at": "q = (1/5, 0, 0)", "equivalent_wavevectors": 6, "frequency_cm-1": 46, "speed_km_per_s": 5.0, "lifetime_ps": 5.5, "percent_of_heat": 6.9}, {"branch": 2, "at": "q = (1/5, 0, 0)", "equivalent_wavevectors": 6, "frequency_cm-1": 22, "speed_km_per_s": 2.6, "lifetime_ps": 15, "percent_of_heat": 5.1}, {"branch": 1, "at": "q = (1/5, 0, 0)", "equivalent_wavevectors": 6, "frequency_cm-1": 22, "speed_km_per_s": 2.6, "lifetime_ps": 15, "percent_of_heat": 5.1}, {"branch": 1, "at": "q = (1/5, 1/5, 0)", "equivalent_wavevectors": 12, "frequency_cm-1": 30, "speed_km_per_s": 2.5, "lifetime_ps": 9.2, "percent_of_heat": 4.8}, {"branch": 2, "at": "q = (1/5, 1/5, 0)", "equivalent_wavevectors": 12, "frequency_cm-1": 39, "speed_km_per_s": 3.0, "lifetime_ps": 4.2, "percent_of_heat": 3.2}, {"branch": 2, "at": "q = (2/5, 1/5, 0)", "equivalent_wavevectors": 24, "frequency_cm-1": 54, "speed_km_per_s": 2.6, "lifetime_ps": 3.5, "percent_of_heat": 3.2}, {"branch": 1, "at": "q = (2/5, 1/5, 0)", "equivalent_wavevectors": 24, "frequency_cm-1": 46, "speed_km_per_s": 2.1, "lifetime_ps": 5.1, "percent_of_heat": 3.1}], "heat_capacity_weighted_anharmonic_linewidth_percent_of_frequency": 6.3, "that_linewidth_without_four_phonon_scattering_percent": 4.0, "cubic_forces_at_classical_thermal_displacements_percent_of_harmonic": 19, "four_phonon_percent_of_heat_carrying_phonons_scattering": 10, "tunnelling_percent_of_conductivity": 26}, "structure": {"cell": {"a": 8.058}, "sites": [["Ba", "8e", 0.25, 0.25, 0.25], ["Ca", "2a", 0, 0, 0], ["Cu", "6b", 0, 0.5, 0.5], ["O", "6c", 0.25, 0, 0.5], ["O", "12f", 0.2785, 0, 0]], "relaxed_in": "r²SCAN", "starting_structure": "a guess, made by putting other elements into another crystal's structure, and relaxing or resizing it with learned potentials"}, "ground_state": {"method": "r²SCAN", "program": "dft", "energy_above_hull_meV_per_atom": 15, "magnetic_order": "none"}, "notes_on_the_results": {"notes": ["The conductivity would be 11% higher without four-phonon scattering, and unchanged in the relaxation-time approximation.", "Our own correction for the longest sound waves, which phono3py's mesh samples poorly, gives 11% of the conductivity.", "The grains' walls are taken to scatter every phonon. The conductivity in grains includes 0.49 W/(m K) of tunnelling, which was calculated again with the walls' scattering added to the modes' widths.", "Tunnelling isn't calculated again for the mean values without four-phonon scattering and with one isotope of each element, but is held at 0.50 W/(m K).", "By the fitted force constants, the lowest optical mode at Γ is 78 cm⁻¹, with 100% of its kinetic energy on Ba; and the lowest mode of the waves that double the cell, at X, is 49 cm⁻¹, moving the atoms mostly across the wavevector, with 66% of its kinetic energy on Ba, 16% on O (10% on O2) and 15% on Cu. A mode can be low because its atoms are heavy, so these shares needn't show which atom is held most loosely.", "At 300 K its phonons are strongly damped. Heat then also shifts their frequencies, which is left out, and can change the value by a third or more.", "A separate calculation of its harmonic spectrum, by frozen waves, found no imaginary mode at its own wavevectors.", "The remaining notes are on the crystal's structure and ground state.", "By the formula's charges, there are holes on its Cu or its anions, which r²SCAN may spread too far. So the real crystal may have moments or a gap, as most other salts with such holes do in our calculations."]}, "run_times": {"this_property": ["Drawing of randomly displaced supercells: 2 s on 4 vCPUs (Intel Xeon).", "r²SCAN single point, 30 runs: from 66 s (102 atoms, 18 k-points) to 4.0 min (170 atoms, 18 k-points) on 16 vCPUs (AMD EPYC), summing to 70 min.", "phono3py and FourPhonon, phonon Boltzmann transport with three-phonon scattering and randomly sampled four-phonon processes, after a fit of force constants to given forces (34 atoms, 125 three-phonon q-points): 75 s on 16 vCPUs (AMD EPYC).", "Together these used 19 vCPU-hours."]}}